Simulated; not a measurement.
{"formula": "BiOI", "space_group": "P4/nmm", "property": "refractive index and optical absorption", "method": {"name": "r²SCAN+rVV10 by independent particles, moved to HSE06's gap, without excitons, local fields, phonons or spin–orbit coupling", "program": "dft", "known_error": "In our tests on 54 crystals with direct gaps over 1.2 eV, it missed the refractive index measured below the gap by 3% on average, while Abbe numbers were about a quarter too high, and absorption near the edge was often only half the measured."}, "notes": ["Local fields would lower the index and the absorption most for light polarised perpendicular to its layers. In our tests on four layered semiconductors, that index less the one within the layers was 0.2 to 0.6 too high, so a large birefringence may be half the real one, and a small one many times too small or of the wrong sign. If p, d or f levels of Bi and I form a band edge, spin–orbit coupling mixes them, which can brighten a weak or forbidden transition, though not one that parity forbids, and can shrink the spread between polarisations.", "The onsets share the error of HSE06's gap. In our tests on 56 compounds of Tl, Pb or Bi, HSE06 without spin–orbit coupling missed the measured gap by 0.5 eV on average, and was usually too wide.", "The remaining notes are on the crystal's structure and ground state.", "The gap in r²SCAN+rVV10 is typically 20 to 30% too narrow, by our tests.", "With spin–orbit coupling a gap in r²SCAN+rVV10 is usually too narrow, so it needn't be nearer the real one than the gap without."], "caution": "Some of these results are doubtful; see the notes after them.", "values": {"refractive_index_at_long_wavelengths": 2.64, "electronic_permittivity": 6.98, "refractive_index_at_589_nm": 2.85, "refractive_index_at_589_nm_by_polarisation": {"across c": 2.94, "along c": 2.65}, "birefringence_at_long_wavelengths": 0.227, "birefringence_at_589_nm": 0.292, "abbe_number": null, "onset_of_direct_absorption_at_1_per_μm_eV": 2.86, "onset_above_band_gap_eV": 0.52, "onset_of_direct_absorption_at_10_per_μm_eV": 3.53, "direct_absorption_at_589_nm_per_μm": 0, "efficiency_of_an_ideal_solar_cell_0.5_μm_thick_by_direct_absorption_percent": 5.7}, "structure": {"origin_choice": 2, "cell": {"a": 3.99, "c": 9.239}, "sites": [["Bi", "2c", 0.25, 0.25, 0.1319], ["O", "2a", 0.75, 0.25, 0], ["I", "2c", 0.25, 0.25, 0.6689]], "relaxed_in": "r²SCAN+rVV10", "starting_structure": "a measured one from the Crystallography Open Database"}, "ground_state": {"method": "r²SCAN+rVV10", "program": "dft", "energy_above_hull_meV_per_atom": 0, "magnetic_order": "none"}, "notes_on_the_results": {"notes": ["Every transition is moved up by 0.45 eV, which makes the least direct gap 2.63 eV, as in HSE06. The band gap in HSE06 is 2.33 eV, and without phonons nothing is absorbed between the two.", "The transition across r²SCAN+rVV10's least direct gap, at Z, is forbidden or nearly so: its Kane energy 2|p|²/m is under 0.01 eV. The first transition at that point whose mean Kane energy is 1 eV or more lies 0.61 eV higher.", "Some polarisation reaches 1 per μm at 2.81 eV, and at 3.17 eV all of them do, a spread of 0.36 eV. By axis, it is first reached at 2.81 eV across c and 3.17 eV along c.", "Up to 10 eV, the mean ε₂, smoothed, has peaks of 15 at 5.3 eV and 5.1 at 9.1 eV.", "The mean index rises by 0.1898 from 656 to 486 nm, for an Abbe number of 9.7, which doesn't count, since the crystal absorbs at or near those wavelengths.", "Sunlight (AM1.5G) offers 8.5 mA/cm² above the band gap of 2.33 eV, of which a film 500 nm thick on a mirror, with no reflection at its front, absorbs 3.1 by direct transitions. With only the radiative loss of a perfect absorber with that gap, a film's efficiency would be 5.7%.", "Spin–orbit coupling, which is left out, narrows the least direct gap by 0.67 eV, and may move the onsets by as much. The absorption at 589 nm could then be much stronger. A solar cell's efficiency could be far from this one."]}, "run_times": {"this_property": ["HSE06 single point with band energies (6 atoms, 64 k-points, bands at 2 k-points): 15 s on 16 vCPUs (AMD EPYC).", "r²SCAN+rVV10 single point with independent-particle optics, 2 runs (6 atoms, 100 k-points): 16 s (1 k-point for the optics, 12 empty bands) and 1.8 min (28 empty bands) on 4 vCPUs (Intel Xeon).", "Together these used 12 vCPU-minutes."]}}